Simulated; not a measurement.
{"formula": "Tl2CuCrS4", "space_group": "Fddd", "property": "relaxed structure and formation energy", "method": {"name": "r²SCAN", "program": "our DFT code", "known_error": "On magnetic metals in our tests, it missed measured formation enthalpies by 0.08 eV per atom and volumes by 2% on average. Its competing phases and elements may have used any of our builds. Put on one zero, their energies agreed within 0.13 meV per atom in nine of ten, but about one magnetic run in fifty ended in another state."}, "notes": ["A learned potential took the relaxation's first steps, and DFT finished it. No distortion of lower symmetry was looked for, except any that an order of spins or orbitals brings, so the crystal may be unstable against one.", "The values with spin–orbit coupling rest on a further run, with no atom moved and the spins started along c. All the others leave it out. In our tests on six compounds, our DFT code and VASP differed by 0.01 eV per atom on average in the coupling's effect on the formation energy.", "The hull is built from a list of measured and predicted phases of these elements, in the same method. Most of those were relaxed by a learned potential and then loosely by DFT, which in a few left the potential's cell as it was.", "In our tests the cohesive energies of 22 transition metals missed by 0.4 eV per atom on average, and a compound carries its elements' errors in proportion.", "Without spin–orbit coupling, which lowers free atoms of Tl, Pb, Bi and Po, the cohesive energy is too high.", "The states at the Fermi level are averaged over about 0.1 eV.", "Our list of phases has no other structure of this formula, so none was compared.", "Without a U, r²SCAN can turn an insulating sulfide or selenide with moments into a metal, as r²SCAN did GaV₄S₈ in our tests, though most such metals had no gap in HSE06 either.", "r²SCAN can give a metal moments that are too large, or that the real one lacks, and can choose the wrong order."], "caution": "Some of these results are doubtful; see the notes after them.", "structure": {"origin_choice": 2, "cell": {"a": 5.41, "b": 13.218, "c": 21.678}, "sites": [["Tl", "16g", 0.125, 0.125, 0.4453], ["Cu", "8a", 0.125, 0.125, 0.125], ["Cr", "8b", 0.125, 0.125, 0.625], ["S", "32h", 0.1018, 0.281, 0.9318]], "relaxed_in": "r²SCAN", "before_relaxation": {"source": "a calculated one from the Alexandria database", "space_group": "Fddd", "origin_choice": 2, "cell": {"a": 5.425, "b": 13.531, "c": 21.778}, "sites": [["Tl", "16g", 0.125, 0.125, 0.4453], ["Cu", "8a", 0.125, 0.125, 0.125], ["Cr", "8b", 0.125, 0.125, 0.625], ["S", "32h", 0.1002, 0.2823, 0.9319]]}}, "values": {"formation_energy_eV_per_atom": -0.538, "energy_above_hull_meV_per_atom": 57, "cohesive_energy_eV_per_atom": 3.46, "band_gap_eV": 0.0, "states_at_fermi_level_per_eV_per_atom": 0.27, "unenhanced_sommerfeld_coefficient_mJ_per_K2_per_mol_of_atoms": 0.63, "density_g_per_cm3": 5.59, "volume_Å3_per_atom": 24.22, "magnetic_order": "ferromagnetic", "kind_of_order_is_decided_in_this_method": false, "net_moment_μB_per_formula_unit": 1.0, "formation_energy_with_spin_orbit_eV_per_atom": -0.498, "band_gap_with_spin_orbit_eV": 0.0, "states_at_fermi_level_with_spin_orbit_per_eV_per_atom": 0.27, "dimensions_of_bonding": 3, "is_polar": false, "nearest_neighbours_Å": {"Cr–S": 2.14, "Cu–S": 2.29, "Tl–S": 3.19}, "neighbours": {"Tl": "8 S at 3.19 to 3.51 Å", "Cu": "4 S at 2.29 Å and 2 Cr at 2.70 Å [CuS₄ tetrahedron, angles 100 to 115°]", "Cr": "4 S at 2.14 Å and 2 Cu at 2.70 Å [CrS₄ tetrahedron]", "S": "1 Cr at 2.14 Å, 1 Cu at 2.29 Å (Cr–S–Cu 75°) and 4 Tl at 3.19 to 3.51 Å"}, "shortest_distances_of_other_pairs_Å": {"Tl–Cu": 3.88, "Tl–Cr": 3.88}, "lowest_mixture_of_other_formulas": [{"formula": "CuCr2S4", "space_group": "Fd-3m", "share_of_atoms": 0.438, "formation_energy_eV_per_atom": -0.89, "structure_is_from": "the Materials Project"}, {"formula": "Tl4S3", "space_group": "P2_1/c", "share_of_atoms": 0.328, "formation_energy_eV_per_atom": -0.382, "structure_is_from": "the Materials Project"}, {"formula": "TlCu2S3", "space_group": "Cc", "share_of_atoms": 0.188, "formation_energy_eV_per_atom": -0.317, "structure_is_from": "Alexandria"}, {"formula": "Tl2S", "space_group": "P3", "share_of_atoms": 0.047, "formation_energy_eV_per_atom": -0.436, "structure_is_from": "the Materials Project"}], "energy_above_that_mixture_meV_per_atom": 57}, "notes_on_the_results": {"notes": ["Through its 8 S, Tl shares faces with 2 Tl, edges with 6 Tl, 2 Cu and 3 Cr, and corners with 4 Tl, 4 Cu and 2 Cr. Through its 4 S, Cu shares edges with 4 Tl and 2 Cr, and corners with 8 Tl. Through its 4 S, Cr shares edges with 6 Tl and 2 Cu, and corners with 4 Tl.", "The formation energy is relative to hcp Tl, fcc Cu, antiferromagnetic bcc Cr and orthorhombic S₈.", "The relaxed crystal is itself among the listed phases, one from Alexandria.", "The magnetic order is undecided, since the lowest states are too close to rank with confidence.", "It has no gap, as the valence and conduction bands overlap, by at least 0.51 eV.", "With spin–orbit coupling it has no gap, as the valence and conduction bands, of both spins together, overlap by at least 0.52 eV. Without it there is none, as they overlap by at least 0.51 eV. The two overlaps come from different k-points, so a change in them needn't all be the coupling's."]}, "run_times": {"relaxation_and_ground_state": ["The learned potential PET-OMat, first guess at the structure, which DFT may not use (16 atoms): 6 s on 4 vCPUs (AMD EPYC).", "Our DFT code, r²SCAN single point (16 atoms, 45 k-points, spin-polarised): 30 s on 4 vCPUs (Intel Xeon).", "Our DFT code, r²SCAN single point, 17 runs: from 9 s (16 atoms, 162 k-points, light settings) to 3.8 min (64 atoms, 48 k-points, spin-polarised, light settings) on 16 vCPUs, summing to 15 min.", "Our DFT code, r²SCAN relaxation, 8 runs (spin-polarised): from 29 s (16 atoms, 240 k-points, 2 steps) to 8.2 min (64 atoms, 80 k-points, 8 steps) on 16 vCPUs, summing to 25 min.", "Our DFT code, r²SCAN single point with band energies, 4 runs (16 atoms, 320 k-points, spin-polarised): from 50 s (bands at 28 k-points) to 76 s (bands at 130 k-points) on 16 vCPUs (Intel Xeon), summing to 4.3 min.", "Our DFT code, r²SCAN single point with density of states (16 atoms, 81 k-points, 648-point k-mesh for the density of states, spin-polarised): 50 s on 16 vCPUs (Intel Xeon).", "Our DFT code, r²SCAN+SOC single point with density of states (16 atoms, 81 k-points, 648-point k-mesh for the density of states): 1.9 min on 16 vCPUs (Intel Xeon).", "Our DFT code, r²SCAN+SOC single point with band energies (16 atoms, 81 k-points, bands at 20 k-points): 66 s on 16 vCPUs (Intel Xeon).", "Together these used 13 vCPU-hours."]}}